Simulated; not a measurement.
{"formula": "La3Zn3Ge2", "space_group": "Cmcm", "property": "Bader charges", "method": {"name": "r²SCAN, with Bader's analysis of the density", "program": "our DFT code", "known_error": "In our tests on over 100 crystals, our DFT code's and VASP's mean charges of an element differed by 0.01 e in the median, and by about 0.3 e at most, in perchlorates, where our DFT code's match a calculation with all the electrons."}, "notes": ["Sites are numbered by element in the order of the structure's list, and are given only where an element's atoms differ by 0.05 e or more.", "A Bader charge is not an oxidation state: in a salt it's usually smaller, and in an alloy it also counts how the atoms share the space.", "Our own script averages the atoms' charges, and gives any maximum of the density on a bond between two like atoms of a non-metal or metalloid to those atoms.", "Electrons between the atoms, as in an electride, count as an atom's unless the density has a maximum there."], "values": {"mean_charges_e": {"La": 1.43, "Zn": -0.58, "Ge": -1.28}, "charges_of_unlike_sites_e": {"La1": 1.38, "La2": 1.46, "Zn1": -0.81, "Zn2": -0.46}, "mean_basin_volumes_Å3": {"La": 25.0, "Zn": 22.7, "Ge": 27.3}}, "structure": {"cell": {"a": 4.248, "b": 11.644, "c": 15.966}, "sites": [["La", "4c", 0, 0.0596, 0.25], ["La", "8f", 0, 0.3505, 0.0915], ["Zn", "4c", 0, 0.7834, 0.25], ["Zn", "8f", 0, 0.0717, 0.053], ["Ge", "8f", 0, 0.3526, 0.6163]], "relaxed_in": "r²SCAN", "starting_structure": "a calculated one from the Alexandria database"}, "ground_state": {"method": "r²SCAN", "program": "our DFT code", "energy_above_hull_meV_per_atom": 56, "magnetic_order": "none"}, "run_times": {"this_property": ["Our DFT code, r²SCAN single point with Bader charges (16 atoms, 288 k-points): 22 s on 16 vCPUs (AMD EPYC)."]}}